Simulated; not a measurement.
{"formula": "Ca8ZnAl2", "space_group": "C2/m", "property": "magnetic ground state among collinear orders", "method": {"name": "r²SCAN", "program": "dft", "known_error": "On metals with no moment on V to Ni or in an f shell in our tests, it told rightly whether a magnet has a net moment or is an antiferromagnet in 4 of 7, gave moments to 7 of 18 that have no magnetic order, and made weak magnets' moments several times too large. Its competing phases and elements may have used any of our builds. Put on one zero, their energies agreed within 0.13 meV per atom in nine of ten, but about one magnetic run in fifty ended in another state."}, "notes": ["The moments are spins alone, and a site's is that within a sphere whose radius is about 0.4 of its atom's shortest bond.", "A label such as Ca1 counts that element's sites, in the structure's order."], "caution": "Some of these results are doubtful; see the notes after them.", "structure": {"cell": {"a": 18.761, "b": 5.381, "c": 7.425, "beta": 109.78}, "sites": [["Ca", "4i", 0.0985, 0, 0.4421], ["Ca", "4i", 0.1634, 0, 0.955], ["Ca", "4i", 0.2973, 0, 0.703], ["Ca", "4i", 0.4746, 0, 0.2131], ["Zn", "2a", 0, 0, 0], ["Al", "4i", 0.3205, 0, 0.3012]], "relaxed_in": "r²SCAN", "starting_structure": "a calculated one from the Alexandria database"}, "values": {"magnetic_order": "antiferromagnetic", "kind_of_order_is_decided_in_this_method": false, "net_moment_μB_per_formula_unit": 0.0, "site_moments_μB": {"Ca1": [0.05, -0.05], "Ca2": [0.01, -0.01], "Al": [0.01, -0.01]}, "list_of_orders": [{"order": "an opposed order", "energy_meV_per_magnetic_atom": -0.2}, {"order": "parallel spins", "energy_meV_per_magnetic_atom": 0}, {"order": "spins opposed in all of the Al–Ca3 pairs at 3.15 Å", "energy_meV_per_magnetic_atom": 1.0}]}, "ground_state": {"method": "r²SCAN", "program": "dft", "energy_above_hull_meV_per_atom": 9}, "notes_on_the_results": {"notes": ["By their coarse meshes of k-points, the list's energies can be several meV off.", "The magnetic order is undecided, since the lowest states are too close to rank with confidence. The values are for one of them. Spins are parallel out to 4.07 Å, and opposed in all of the Ca1–Ca1 pairs at 5.38 Å and in half at 6.08 Å. Each spin is spread over several atoms or lies between them. The spin density's absolute value adds up to 1.68 μB per formula unit, and the moments within atomic spheres, without their signs, to 0.14. The state that counts as parallel spins has a net moment of 0.15 μB per formula unit, though part of that state's own spin density is opposed, so that its absolute value adds up to 0.83. DFT often gives a metal weak moments that the real one lacks, so this one's may not be real.", "This is the lowest state found from 12 collinear starts. The list's distances and energies, per magnetic atom, are from rougher runs with fewer k-points, on the structure relaxed from parallel spins. The order that ends lowest has all of Ca1–Ca1 at 5.35 Å opposed. With the two compared states relaxed and with the full k-points, this state lies 7.7 meV per magnetic atom below parallel spins. Most of the moment lies outside the spheres of the atoms that count as magnetic, so these energies aren't couplings between those atoms' spins. The list leaves out the starts that lost their opposed spins, or that were compared only on other k-points. With the full k-points, the start that is lowest in the list ends 3.4 meV per magnetic atom above this order, before either is relaxed. The atoms that count as magnetic here are 1/4 of the Ca."]}}